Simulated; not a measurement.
{"formula": "K2Ga4O7", "space_group": "P-31m", "property": "refractive index and optical absorption", "method": {"name": "r²SCAN by independent particles, moved to HSE06's gap, without excitons, local fields, phonons or spin–orbit coupling", "program": "dft", "known_error": "In our tests on 54 crystals with direct gaps over 1.2 eV, it missed the refractive index measured below the gap by 3% on average, while Abbe numbers were about a quarter too high, and absorption near the edge was often only half the measured."}, "notes": ["The remaining notes are on the crystal's structure and ground state.", "The gap in r²SCAN is typically 20 to 30% too narrow, by our tests."], "values": {"refractive_index_at_long_wavelengths": 1.8, "electronic_permittivity": 3.25, "refractive_index_at_589_nm": 1.83, "refractive_index_at_589_nm_by_polarisation": {"across c": 1.84, "along c": 1.81}, "birefringence_at_long_wavelengths": 0.031, "birefringence_at_589_nm": 0.033, "abbe_number": 46, "onset_of_direct_absorption_at_1_per_μm_eV": 5.0, "onset_above_band_gap_eV": 0.11, "onset_of_direct_absorption_at_10_per_μm_eV": 5.61, "direct_absorption_at_589_nm_per_μm": 0, "efficiency_of_an_ideal_solar_cell_0.5_μm_thick_by_direct_absorption_percent": 0.0}, "structure": {"cell": {"a": 5.122, "c": 6.801}, "sites": [["K", "2c", "1/3", "2/3", 0], ["Ga", "2d", "1/3", "2/3", 0.5], ["Ga", "2e", 0, 0, 0.2709], ["O", "1a", 0, 0, 0], ["O", "6k", 0.352, 0, 0.337]], "relaxed_in": "r²SCAN", "starting_structure": "a calculated one, made by putting other elements into a structure from the Materials Project or the Crystallography Open Database and relaxing it with the learned potential PET-OMat"}, "ground_state": {"method": "r²SCAN", "program": "dft", "energy_above_hull_meV_per_atom": 0, "magnetic_order": "none"}, "notes_on_the_results": {"notes": ["Every transition is moved up by 1.07 eV, which makes the least direct gap 4.93 eV, as in HSE06. The band gap in HSE06 is 4.89 eV, and without phonons nothing is absorbed between the two.", "The transition across r²SCAN's least direct gap, at Γ, is allowed: its Kane energy 2|p|²/m is 2.04 eV, as a mean over polarisations (3.1 across c and 0.00 along c). That is summed over the 2 transitions within about 0.03 eV of the lowest.", "Some polarisation reaches 1 per μm at 4.96 eV, and at 5.09 eV all of them do, a spread of 0.13 eV. By axis, it is first reached at 4.96 eV across c and 5.09 eV along c.", "Up to 12 eV, the mean ε₂, smoothed by 0.1 eV, has peaks of 2.3 at 8.1 eV, 2.9 at 9.1 eV and 4.0 at 10.9 eV.", "The onsets share the error of HSE06's gap. In our tests on crystals other than halides to which it gave 4 to 6 eV, HSE06 missed 14 measured band gaps by 0.4 eV on average, nearly always too narrow, and 28 edges of absorption by as much, either way."]}, "run_times": {"this_property": ["HSE06 single point with band energies (13 atoms, 48 k-points, bands at 4 k-points): 14 s on 16 vCPUs (AMD EPYC).", "r²SCAN single point with independent-particle optics (13 atoms, 144 k-points, 92 bands, k·p interpolation between the k-points): 54 s on 4 vCPUs (Intel Xeon).", "r²SCAN single point with independent-particle optics (13 atoms, 144 k-points, 1 k-point for the optics, 22 empty bands): 18 s on 4 vCPUs (Intel Xeon).", "Together these used 8.5 vCPU-minutes."]}}